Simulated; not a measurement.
{"formula": "Sc2RuP", "space_group": "Amm2", "property": "Mössbauer parameters", "of": {"nucleus": "99Ru"}, "method": {"name": "r²SCAN", "program": "dft", "known_error": "In our tests its isomer shifts missed 11 measured ones by 0.06 mm/s on average, of a range of 1.9."}, "notes": ["The parameters are for atoms at rest. Velocities are for the γ ray of 89.4 keV. The coupling is eQVzz, for the excited level's tabulated quadrupole moment Q of +231 mb (Stone, IAEA, INDC(NDS)-0833, 2021).", "The isomer shift is against Ru metal, from the density at the nucleus by a straight line that is fitted to the measured shifts of 11 sites. Four of those are complex ions, which we calculated in salts of our own choice. We haven't compared this nucleus's calculated couplings with measured ones.", "Where the asymmetry is near 1, the signs and Vzz's axis say little."], "values": {"sites": {"Ru": {"isomer_shift_mm_per_s": -0.09, "quadrupole_coupling_mm_per_s": 0.45, "Vzz_1e21_V_per_m2": 5.82, "asymmetry": 0.95, "Vzz_axis": "along b"}}}, "structure": {"cell": {"a": 3.787, "b": 3.724, "c": 9.941}, "sites": [["Sc", "2a", 0, 0, 0], ["Sc", "2b", 0.5, 0, 0.2816], ["Ru", "2a", 0, 0, 0.7159], ["P", "2b", 0.5, 0, 0.5634]], "relaxed_in": "r²SCAN", "starting_structure": "a calculated one from the Alexandria database"}, "ground_state": {"method": "r²SCAN", "program": "dft", "energy_above_hull_meV_per_atom": 121, "magnetic_order": "none"}, "notes_on_the_results": {"notes": ["By Löwdin's projections, Ru's d orbitals hold 7.61 electrons, and dxy + dx²−y² − (dxz + dyz)/2 − dz² is −0.21, with z along the axis of Vzz. These counts move charge from anions to cations, so they compare only between sites with like neighbours, and to about 0.03 electron. A positive imbalance makes Vzz more positive, but uneven p orbitals, which aren't counted, often outweigh it."]}, "run_times": {"this_property": ["r²SCAN single point with electric field gradients, 2 runs (4 atoms): 16 s (5,760 k-points) and 35 s (14,400 k-points) on 16 vCPUs (Intel Xeon).", "r²SCAN single point (4 atoms, 3,240 k-points): 29 s on 4 vCPUs (AMD EPYC).", "Together these used 16 vCPU-minutes."]}}